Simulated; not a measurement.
{"formula": "RbTiO(AsO4)", "space_group": "Pna2_1", "property": "relaxed structure and ground state", "method": {"name": "r²SCAN", "program": "dft", "in_general": "The crystal is relaxed with density functional theory in a plane-wave PAW code, using r²SCAN, a meta-GGA functional, with spin. DFT starts from a learned potential's guess (PET-MAD or PET-OMat) where that lies near the starting structure, and from the starting structure too where the guess goes far. A few collinear magnetic orders are tried wherever a moment survives, and the relaxation keeps the starting symmetry unless such an order lowers it. All this is at 0 K, for perfectly ordered crystals, without zero-point energy, spin–orbit coupling, a Hubbard U or long-range dispersion forces."}, "structure": {"cell": {"a": 13.274, "b": 6.7, "c": 10.761}, "sites": [["Rb", "4a", 0.1098, 0.1922, 0], ["Rb", "4a", 0.1182, 0.782, 0.2475], ["Ti", "4a", 0.128, 0.5043, 0.5678], ["Ti", "4a", 0.2473, 0.7649, 0.8186], ["As", "4a", 0.0005, 0.3312, 0.313], ["As", "4a", 0.1797, 0.0066, 0.5604], ["O", "4a", 0.0104, 0.537, 0.6795], ["O", "4a", 0.0129, 0.4925, 0.43], ["O", "4a", 0.1003, 0.8208, 0.8348], ["O", "4a", 0.1047, 0.1887, 0.2921], ["O", "4a", 0.1073, 0.2061, 0.5928], ["O", "4a", 0.1096, 0.8053, 0.5242], ["O", "4a", 0.2178, 0.5624, 0.6828], ["O", "4a", 0.2178, 0.4495, 0.4335], ["O", "4a", 0.2414, 0.5441, 0.9382], ["O", "4a", 0.2429, 0.4618, 0.1819]], "relaxed_in": "r²SCAN", "starting_structure": "a measured one from the Crystallography Open Database", "before_relaxation": {"space_group": "Pna2_1", "cell": {"a": 13.26, "b": 6.677, "c": 10.766}, "sites": [["Rb", "4a", 0.1092, 0.1936, 0], ["Rb", "4a", 0.1171, 0.7824, 0.2474], ["Ti", "4a", 0.126, 0.5053, 0.5757], ["Ti", "4a", 0.2487, 0.7699, 0.8263], ["As", "4a", 0.0003, 0.3284, 0.3188], ["As", "4a", 0.1797, 0.005, 0.5642], ["O", "4a", 0.0106, 0.539, 0.686], ["O", "4a", 0.0122, 0.489, 0.4349], ["O", "4a", 0.1, 0.8235, 0.8382], ["O", "4a", 0.1052, 0.1877, 0.2965], ["O", "4a", 0.107, 0.2036, 0.5959], ["O", "4a", 0.1102, 0.8031, 0.5286], ["O", "4a", 0.2176, 0.5566, 0.6853], ["O", "4a", 0.2187, 0.4524, 0.4357], ["O", "4a", 0.2412, 0.5448, 0.9424], ["O", "4a", 0.2429, 0.459, 0.1844]]}}, "values": {"volume_Å3_per_atom": 14.95, "density_g_per_cm3": 4.0, "formation_energy_eV_per_atom": -2.347, "cohesive_energy_eV_per_atom": 5.16, "band_gap_eV": 3.61, "least_direct_gap_eV": 3.61, "magnetic_order": "none"}, "measured": ["Measured at 295 K: a = 13.260 Å, b = 6.677 Å and c = 10.766 Å (Nordborg et al., Acta Crystallographica C, 2000; COD 2010745). The relaxed volume is 0.4% larger. In the measured cell, the relaxed fractional coordinates put every atom within 0.06 Å of its measured place."], "notes_on_the_results": {"notes": ["Relaxed RbTiO(AsO₄): space group Pna2_1, 64 atoms in the primitive cell, 14.95 Å³ per atom, 4.00 g/cm³", "Neighbours: Rb1 and Rb2 have 9 O at 2.77 to 3.43 Å [more O from 3.81 Å]. Ti1 and Ti2 have 6 O at 1.76 to 2.13 Å [TiO₆ octahedron, uneven bonds, angles 78 to 102°]. As1 and As2 have 4 O at 1.67 to 1.70 Å [AsO₄ tetrahedron, angles 104 to 113°]. O1, O2, O6 and O9 have 1 As at 1.67 to 1.70 Å, 1 Ti at 1.96 to 2.13 Å (As–O–Ti 126 to 131°) and 2 Rb at 2.77 to 3.28 Å. O3 and O5 have 1 As at 1.68 to 1.70 Å, 1 Ti at 1.99 to 2.03 Å (As–O–Ti 130 to 133°) and 1 Rb at 3.06 to 3.43 Å. O4 and O10 have 1 As at 1.69 to 1.70 Å, 1 Ti at 1.98 to 2.05 Å (As–O–Ti 129 to 131°) and 2 Rb (1 at 2.77 to 2.80 and 1 at 3.14 to 3.20 Å). O7 has 2 Ti at 1.76 and 2.03 Å (142° apart) and 2 Rb at 2.96 and 3.14 Å. O8 has 2 Ti at 1.81 and 1.91 Å (144° apart) and 2 Rb at 2.90 and 3.27 Å. The shortest Rb–As distance is 3.47 Å, Ti–Ti 3.54 Å, Rb–Ti 3.77 Å and Rb–Rb 3.83 Å.", "Formation energy: −2.347 eV per atom, from bcc Rb (space group Im-3m), ω-Ti (space group P6/mmm, lower in r²SCAN than its usual form), black As (space group Cmce, not its usual form) and O₂ molecules.", "Magnetism: no moments survive from a start with parallel spins.", "Band gap (r²SCAN): 3.61 eV, direct, at Γ."]}, "run_times": {"this_calculation": ["The learned potential PET-MAD, first guess at the structure, which DFT may not use (64 atoms): 22 s on 4 vCPUs (AMD EPYC).", "r²SCAN single point, 2 runs (64 atoms): 49 s (54 k-points) and 92 s (12 k-points, spin-polarised) on 16 vCPUs (Intel Xeon).", "r²SCAN relaxation (64 atoms, 12 k-points, 6 steps): 89 s on 16 vCPUs (Intel Xeon).", "r²SCAN single point with band energies, 2 runs (64 atoms, 12 k-points): 40 s (bands at 19 k-points) and 64 s (bands at 39 k-points) on 16 vCPUs (Intel Xeon).", "Together these used 91 vCPU-minutes."]}}